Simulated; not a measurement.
{"formula": "Gd4GaSbS9", "space_group": "Aea2", "property": "a calculation that gave no result", "of": "relaxed structure and ground state", "method": {"name": "optB86b-vdW", "program": "VASP 6.6.1", "in_general": "The crystal is relaxed with density functional theory in VASP, a plane-wave PAW code, using optB86b-vdW, a nonlocal van der Waals functional, with spin. DFT starts from a learned potential's guess (PET-MAD or PET-OMat) where that lies near the starting structure, and from the starting structure too where the guess goes far. A few collinear magnetic orders are tried wherever a moment survives, and the relaxation keeps the starting symmetry unless such an order lowers it. All this is at 0 K, for perfectly ordered crystals, without zero-point energy, spin–orbit coupling or a Hubbard U. VASP gives the energies, forces and stresses, and our own optimiser moves the atoms and the cell, with the stress corrected for the finite cutoff."}, "notes": ["Its times may leave out other runs that it had begun."], "structure": {"relaxed_in": null, "starting_structure": "a measured one from the Crystallography Open Database", "before_relaxation": {"space_group": "Aea2", "cell": {"a": 13.573, "b": 13.896, "c": 14.098}, "sites": [["Gd", "8b", 0.101, 0.172, 0], ["Gd", "8b", 0.1039, 0.1115, 0.4466], ["Gd", "8b", 0.1817, 0.1657, 0.7164], ["Gd", "8b", 0.1859, 0.3907, 0.4893], ["Ga", "8b", 0.0923, 0.3948, 0.2267], ["Sb", "8b", 0.1127, 0.4204, 0.7597], ["S", "4a", 0, 0, 0.0077], ["S", "4a", 0, 0, 0.6365], ["S", "8b", 0.0072, 0.1948, 0.8212], ["S", "8b", 0.0677, 0.253, 0.5746], ["S", "8b", 0.0815, 0.0936, 0.2481], ["S", "8b", 0.0994, 0.41, 0.9325], ["S", "8b", 0.19, 0.3021, 0.1313], ["S", "8b", 0.1973, 0.4885, 0.314], ["S", "8b", 0.2459, 0.2342, 0.3832], ["S", "8b", 0.249, 0.0572, 0.0691]]}}, "notes_on_the_results": {"notes": ["It was stopped before it finished."]}, "run_times": {"this_calculation": ["The learned potential PET-OMat, first guess at the structure, which DFT may not use (60 atoms): 10 s on 4 vCPUs (Intel Xeon).", "VASP, optB86b-vdW single point, 14 runs (60 atoms, spin-polarised): from 10 min (4 k-points, light settings) to 96 min (3×3×3 k-mesh) on 32 vCPUs, summing to 5.8 h.", "The learned potential PET-OMat, finite-difference Hessian to precondition DFT's relaxation (60 atoms): 14 s on 4 vCPUs (Intel Xeon).", "VASP, optB86b-vdW relaxation (60 atoms, 4 k-points, spin-polarised, 5 steps): 2.5 h on 32 vCPUs (AMD EPYC).", "VASP, optB86b-vdW single point with band energies, unfinished (60 atoms, 3×3×3 k-mesh, spin-polarised): 10 h on 32 vCPUs (Intel Xeon).", "Together these used 588 vCPU-hours."]}}